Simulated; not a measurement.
{"formula": "Ca3GeBr8", "space_group": "R-3m", "property": "orbital make-up of the electronic states", "method": {"name": "r²SCAN+rVV10, with Löwdin's projections of the states", "program": "our DFT code", "known_error": "In our tests on 61 crystals, our DFT code and VASP agreed within 0.05 eV on a centre and 1 point on a share nine times in ten, but another choice of orbitals often changes a share by 10 to 60% of itself, and typically moves a centre by 0.1 eV, or by 0.3 for an early metal's d and 0.7 for a metal's p."}, "notes": ["Our DFT code projects the states on free atoms' orbitals, made orthogonal by Löwdin's method, and our own script averages over energy, so counts and shares are approximate.", "A shell's centre is the mean energy of the middle 80% of its filled states, over all its element's atoms, and its marks are the means around their 10% and 90% points. Its count includes its share of the bonds, so a formally empty shell has one too.", "Energies are from the valence-band top, and states are counted down to −17 eV. A shell may have gaps between its marks, so its centre is a mean and needn't be a level. Weight in a distant band can pull a mark far out, and the centre too.", "The shares of the highest filled and the lowest empty state are means over any states that are degenerate with them. Those within 0.3 eV can differ, since a flatter band nearby can outweigh that state.", "The rest of the states lies in shells that aren't named, such as most elements' outer s, or in no orbital, as between the atoms. Most metals' empty p shells aren't projected on, so their neighbours' counts and shares take in part of that weight.", "The empty d shell of Ca is projected on for the shares, and not for the counts.", "The d shell of Ca is wide enough to take in part of the neighbours' states, so its weight in the filled states can be too high.", "These states are calculated without spin–orbit coupling, which would split Br 4p.", "The remaining notes are on the crystal's structure and ground state.", "The gap of a halide in r²SCAN+rVV10 is typically 25 to 35% too narrow, by our tests."], "values": {"filled_shells": {"Ge 4s": {"electrons_per_atom": 2.0, "centre_eV": -5.97, "lower_mark_eV": -8.3, "upper_mark_eV": -0.2}, "Ge 4p": {"electrons_per_atom": 1.6, "centre_eV": null, "lower_mark_eV": null, "upper_mark_eV": -2.3}, "Br 4p": {"electrons_per_atom": 5.6, "centre_eV": -2.0, "lower_mark_eV": -3.1, "upper_mark_eV": -1.2}}, "shares_within_0.3_eV_of_the_valence_band_top_percent": {"Br 4p": 71, "Ge 4s": 24, "Ca 3d": 4, "the rest": 1}, "shares_within_0.3_eV_of_the_conduction_band_bottom_percent": {"Ge 4p": 67, "Br 4p": 17, "Ca 3d": 2, "the rest": 14}, "shares_of_the_highest_filled_state_percent": {"Br 4p": 73, "Ge 4s": 24, "Ca 3d": 2, "the rest": 1}, "shares_of_the_lowest_empty_state_percent": {"Ge 4p": 68, "Br 4p": 16, "the rest": 15}}, "structure": {"cell": {"a": 8.355, "c": 18.749}, "sites": [["Ca", "9d", 0.5, 0, 0.5], ["Ge", "3b", 0, 0, 0.5], ["Br", "6c", 0, 0, 0.2502], ["Br", "18h", 0.163, 0.837, 0.5831]], "relaxed_in": "r²SCAN+rVV10", "starting_structure": "a calculated one from the Alexandria database"}, "ground_state": {"method": "r²SCAN+rVV10", "program": "our DFT code", "energy_above_hull_meV_per_atom": 5, "magnetic_order": "none"}, "notes_on_the_results": {"notes": ["Part of Ge 4p lies far down, among the s bands, which pull its lower mark down to −13.3 eV, and can pull its centre too, which comes out at −4.02 eV, so neither is given as a value.", "The remaining notes are on the crystal's structure and ground state.", "The crystal's relaxation began in space group C2/m with 12 atoms in the primitive cell, and ended within 0.03 Å of the higher symmetry of space group R-3m."]}, "run_times": {"this_property": ["Our DFT code, r²SCAN+rVV10 single point with density of states, 2 runs (12 atoms, 4×4×4 k-mesh, 8×8×8 k-mesh for the density of states): 21 to 23 s each on 16 vCPUs (AMD EPYC).", "Of these, the runs added for the analysis of the shells (methods run: r²SCAN+rVV10) used 6.1 vCPU-minutes.", "Of these, the runs added for the analysis of the band edges (methods run: r²SCAN+rVV10) used 5.6 vCPU-minutes.", "A calculation may also rest on runs that weren't added for it."]}}